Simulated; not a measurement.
{"series": "H, at the vacancy that O187 leaves in a stack of Al₂O₃ on Al₀.₂₅Ga₀.₇₅N(0001), and in stacks of the same bonding, by the channel's share of Al", "what_changes": "the channel's share of Al", "about": "These values are gathered from the members' own records, and the series may have further members that aren't given here. A pair of members is compared in the methods that have both. The methods disagree on it if two put it in opposite orders, each by more than any stated margin, and it's otherwise too close to tell if one is within that margin. Signs are counted likewise. A percentage is null where the mean size is within the margin. Agreement between methods doesn't show that they're right.", "quantities": [{"quantity": "the binding energy against the free atoms or radicals, in eV, with the Fermi level at mid-gap in the material that each member names", "methods_and_checks": [{"for": ["0%: a vacancy of O, with GaN"], "about": "Plane-wave PAW DFT, with waves that fade out about a cutoff of 510 eV and end at 561, the one k-point (¼, ¼, ¼) and 0.01 eV of Gaussian smearing. The meta-GGA r²SCAN and the screened hybrid HSE06 each relaxed all the atoms, at a fixed lattice. The learned potential PET-MAD proposed the forms. Each defect is in its lowest held charge, and a group such as OH is whole unless a note says otherwise. A layer's band edges are calculated apart, in the same functional on a k-mesh, and lined up by the potential at its inner atoms. They are the bulk material's, and lack a thin layer's confinement, though a monolayer's are those of the lone sheet. A crystal's have r²SCAN's shift from spin–orbit coupling, which nothing else has, and a glass's lie in the tails of its bands. Against 10 measured activation energies of H₂'s reaction with dangling bonds and of the H's loss, with zero-point terms, HSE06 was 0.35 eV off on average (16% of their size). That missed our marks, but beat predicting no change between like cases. The others' mean misses were: HISS 0.36 eV (17%), r²SCAN 0.39 eV (18%). At the Si and Ge of a channel, its barriers counted from H₂ in the gas were on average 0.33 eV too low (21%), and its energies to free an H atom 0.48 eV too high (18%). Some of the measured barriers count from H₂ dissolved in the oxide, which could move that first error by 0.1 eV (6%) either way. Those are all in Si, SiGe, SiC or SiO₂, and no other material's, passivant's or step's energy was checked. r²SCAN's anharmonic X–H stretches were on average 2.6% from 12 measured ones, some of them on free surfaces. That failed our check, as it did no better between like cases than predicting no change. Against 10 measured levels of dangling bonds at Si and SiC under SiO₂, HSE06 was 0.58 eV off on average (28% of the gap). That failed our check, as it did no better between like cases than predicting no change. On Si its +1/0 levels were on average 0.31 eV too low (28%), and its 0/−1 levels 0.13 eV too high (12%). On SiC those of a C adatom over a second-layer C, which may not be the measured centre, were 2.01 eV too high (62%). On the hollow site, which was tried afterwards, its +1/0 level was 0.43 eV too low (13%), and its 0/−1 level 0.92 eV too high (28%). Against 46 measured levels of main-group defects in bulk crystals, placed in the middle of such stacks' channels, HSE06 gave a value for 43, and was 0.13 eV off on average (7% of the gap). That missed our marks, but beat predicting no change between like cases. Against 24 measured levels of transition metals placed likewise, HSE06 was 0.18 eV off on average (13% of the gap). That passed our check. Against 9 measured levels in insulators, which are less surely assigned, HSE06 gave a value for 7, and was 0.54 eV off on average (8% of the insulator's calculated gap), mostly too low. That missed our marks, but beat predicting no change between like cases. Against 36 measured valence offsets at insulators, HSE06 was 0.73 eV off on average (36% of their size), mostly too low. That missed our marks, but beat predicting no change between like cases. HSE06's isotropic hyperfine couplings were a median of 22% from 9 measured ones. That missed our marks, but beat predicting no change between like cases. For Al₂O₃ on GaN(0001), the HSE06 barrier for holes from GaN into amorphous Al₂O₃, at its (0001) face, is 0.65 eV (60%) under the median of 5 laboratories' measurements, which span 1.4 eV. For Al₂O₃ on GaN(0001), the HSE06 barrier for holes from GaN into amorphous Al₂O₃, at its (000-1) face, is 0.56 eV (28%) under one laboratory's measurement. For Al₂O₃ on GaN(0001), the HSE06 barrier for electrons from GaN into amorphous Al₂O₃, at its (0001) face, is 0.40 eV (18%) under one laboratory's measurement. On Al₂O₃ on GaN(0001): The disorder of so small a cell leaves a built-in field of about 0.9 V/nm in the film, in HSE06, which shifts its levels with depth. The Al₂O₃ has partly ordered, following the crystal, with its O in five planes, so it is no true glass, though its band edges are taken as the glass's."}, {"for": ["25%: a vacancy of O, with Al₀.₂₅Ga₀.₇₅N"], "about": "Plane-wave PAW DFT, with waves that fade out about a cutoff of 510 eV and end at 561, the one k-point (¼, ¼, ¼) and 0.01 eV of Gaussian smearing. The meta-GGA r²SCAN and the screened hybrid HSE06 each relaxed all the atoms, at a fixed lattice. The learned potential PET-MAD proposed the forms. Each defect is in its lowest held charge, and a group such as OH is whole unless a note says otherwise. A layer's band edges are calculated apart, in the same functional on a k-mesh, and lined up by the potential at its inner atoms. They are the bulk material's, and lack a thin layer's confinement, though a monolayer's are those of the lone sheet. A crystal's have r²SCAN's shift from spin–orbit coupling, which nothing else has, and a glass's lie in the tails of its bands. Against 10 measured activation energies of H₂'s reaction with dangling bonds and of the H's loss, with zero-point terms, HSE06 was 0.35 eV off on average (16% of their size). That missed our marks, but beat predicting no change between like cases. The others' mean misses were: HISS 0.36 eV (17%), r²SCAN 0.39 eV (18%). At the Si and Ge of a channel, its barriers counted from H₂ in the gas were on average 0.33 eV too low (21%), and its energies to free an H atom 0.48 eV too high (18%). Some of the measured barriers count from H₂ dissolved in the oxide, which could move that first error by 0.1 eV (6%) either way. Those are all in Si, SiGe, SiC or SiO₂, and no other material's, passivant's or step's energy was checked. r²SCAN's anharmonic X–H stretches were on average 2.6% from 12 measured ones, some of them on free surfaces. That failed our check, as it did no better between like cases than predicting no change. Against 10 measured levels of dangling bonds at Si and SiC under SiO₂, HSE06 was 0.58 eV off on average (28% of the gap). That failed our check, as it did no better between like cases than predicting no change. On Si its +1/0 levels were on average 0.31 eV too low (28%), and its 0/−1 levels 0.13 eV too high (12%). On SiC those of a C adatom over a second-layer C, which may not be the measured centre, were 2.01 eV too high (62%). On the hollow site, which was tried afterwards, its +1/0 level was 0.43 eV too low (13%), and its 0/−1 level 0.92 eV too high (28%). Against 46 measured levels of main-group defects in bulk crystals, placed in the middle of such stacks' channels, HSE06 gave a value for 43, and was 0.13 eV off on average (7% of the gap). That missed our marks, but beat predicting no change between like cases. Against 24 measured levels of transition metals placed likewise, HSE06 was 0.18 eV off on average (13% of the gap). That passed our check. Against 9 measured levels in insulators, which are less surely assigned, HSE06 gave a value for 7, and was 0.54 eV off on average (8% of the insulator's calculated gap), mostly too low. That missed our marks, but beat predicting no change between like cases. Against 36 measured valence offsets at insulators, HSE06 was 0.73 eV off on average (36% of their size), mostly too low. That missed our marks, but beat predicting no change between like cases. HSE06's isotropic hyperfine couplings were a median of 22% from 9 measured ones. That missed our marks, but beat predicting no change between like cases. For Al₂O₃ on Al₀.₂₅Ga₀.₇₅N(0001), the HSE06 barrier for holes from Al₀.₂₅Ga₀.₇₅N into amorphous Al₂O₃, at its (0001) face, is 0.77 eV (77%) under the median of 2 laboratories' measurements. For Al₂O₃ on Al₀.₂₅Ga₀.₇₅N(0001), the HSE06 barrier for electrons from Al₀.₂₅Ga₀.₇₅N into amorphous Al₂O₃, at its (0001) face, is 0.64 eV (30%) under one laboratory's measurement. On Al₂O₃ on Al₀.₂₅Ga₀.₇₅N(0001): The disorder of so small a cell leaves a built-in field of about 0.6 V/nm in the film, in HSE06, which shifts its levels with depth. The Al₂O₃ has partly ordered, following the crystal, with its O in five planes, so it is no true glass, though its band edges are taken as the glass's."}], "members": [{"member": "0%: a vacancy of O, with GaN", "note": "At mid-gap HSE06 has the charge +2 when bare, and +3 with the passivant. In HSE06's charge +3 the passivant has left the vacancy's neighbours, and bonds only to O250. The vacancy has itself moved or spread, so that charge's energies and levels include a rearrangement. In HSE06's charge +2 the passivant has left the vacancy's neighbours, and bonds only to O216. That charge's energies and levels are those of the open vacancy with the passivant beside it. In HSE06's charge +1 the passivant has left the vacancy's neighbours, and bonds only to N11. The stack's own N11 lies within 1.2 Å of the vacant site, so that charge's energies and levels aren't those of an open vacancy. In HSE06's charge 0 the passivant has left the vacancy's neighbours, and bonds only to N11. The stack's own N11 lies within 1.2 Å of the vacant site, so that charge's energies and levels aren't those of an open vacancy. This site's other passivants may count from the higher form, so their energies needn't compare with these. Bare: In HSE06's charge +2 the form given has rebonded, so that the defect left the site at which it was made, or spread into the glass. A level to a charge that stayed includes that rearrangement, which needn't be undone when the carrier returns. Bare: In HSE06's charge 0, −1 and −2 a neighbouring N has moved into the vacant site and left its own, which makes another defect. So a level between such a charge and another joins two different defects. With the passivant: In HSE06's charge +3 the form given has rebonded, so that the defect left the site at which it was made, or spread into the glass. A level to a charge that stayed includes that rearrangement, which needn't be undone when the carrier returns. With the passivant: In HSE06 these atoms have left their sites in the clean stack, by up to 2.8 Å: in charge +2, Al236; in charge +1 and 0, N11; in charge −1, H286. The energies and levels of such a charge include that rearrangement. With the passivant: In charge +2 the atoms ended in different forms in HSE06 and r²SCAN, so part of their difference is one of structure.", "HSE06": 1.68, "HISS": 1.62, "r²SCAN": 1.56}, {"member": "25%: a vacancy of O, with Al₀.₂₅Ga₀.₇₅N", "note": "At mid-gap HSE06 has the charge 0 when bare, and +1 with the passivant. In HSE06's charge +3 the passivant has left the vacancy's neighbours, and bonds only to O237. That charge's energies and levels are those of the open vacancy with the passivant beside it. In HSE06's charge +2 the passivant has left the vacancy's neighbours, and bonds only to O237. That charge's energies and levels are those of the open vacancy with the passivant beside it. In HSE06's charge +1 the passivant has left the vacancy's neighbours, and bonds only to N11. The stack's own N11 lies within 1.2 Å of the vacant site, so that charge's energies and levels aren't those of an open vacancy. In HSE06's charge 0 the passivant has left the vacancy's neighbours, and bonds only to N11. The stack's own N11 lies within 1.2 Å of the vacant site, so that charge's energies and levels aren't those of an open vacancy. Bare: In r²SCAN charge +2 lies 3.82 eV lower, by its relaxation alone, once the defect has moved to a site nearby, which isn't counted here. Bare: In HSE06's charge +1, 0, −1 and −2 a neighbouring N has moved into the vacant site and left its own, which makes another defect. So a level between such a charge and another joins two different defects. With the passivant: In r²SCAN charge +3 lies 2.99 eV lower, by its relaxation alone, once the defect has moved to a site nearby, which isn't counted here. With the passivant: In HSE06 these atoms have left their sites in the clean stack, by up to 2.8 Å: in charge +1 and 0, N11; in charge −1, H286. The energies and levels of such a charge include that rearrangement."}]}, {"quantity": "the energy that passivation takes up, in eV, with atoms exchanged with their elements and the Fermi level at mid-gap in the material that each member names", "methods_and_checks": [{"for": ["0%: a vacancy of O, with GaN"], "about": "Plane-wave PAW DFT, with waves that fade out about a cutoff of 510 eV and end at 561, the one k-point (¼, ¼, ¼) and 0.01 eV of Gaussian smearing. The meta-GGA r²SCAN and the screened hybrid HSE06 each relaxed all the atoms, at a fixed lattice. The learned potential PET-MAD proposed the forms. Each defect is in its lowest held charge, and a group such as OH is whole unless a note says otherwise. A layer's band edges are calculated apart, in the same functional on a k-mesh, and lined up by the potential at its inner atoms. They are the bulk material's, and lack a thin layer's confinement, though a monolayer's are those of the lone sheet. A crystal's have r²SCAN's shift from spin–orbit coupling, which nothing else has, and a glass's lie in the tails of its bands. Against 10 measured activation energies of H₂'s reaction with dangling bonds and of the H's loss, with zero-point terms, HSE06 was 0.35 eV off on average (16% of their size). That missed our marks, but beat predicting no change between like cases. The others' mean misses were: HISS 0.36 eV (17%), r²SCAN 0.39 eV (18%). At the Si and Ge of a channel, its barriers counted from H₂ in the gas were on average 0.33 eV too low (21%), and its energies to free an H atom 0.48 eV too high (18%). Some of the measured barriers count from H₂ dissolved in the oxide, which could move that first error by 0.1 eV (6%) either way. Those are all in Si, SiGe, SiC or SiO₂, and no other material's, passivant's or step's energy was checked. r²SCAN's anharmonic X–H stretches were on average 2.6% from 12 measured ones, some of them on free surfaces. That failed our check, as it did no better between like cases than predicting no change. Against 10 measured levels of dangling bonds at Si and SiC under SiO₂, HSE06 was 0.58 eV off on average (28% of the gap). That failed our check, as it did no better between like cases than predicting no change. On Si its +1/0 levels were on average 0.31 eV too low (28%), and its 0/−1 levels 0.13 eV too high (12%). On SiC those of a C adatom over a second-layer C, which may not be the measured centre, were 2.01 eV too high (62%). On the hollow site, which was tried afterwards, its +1/0 level was 0.43 eV too low (13%), and its 0/−1 level 0.92 eV too high (28%). Against 46 measured levels of main-group defects in bulk crystals, placed in the middle of such stacks' channels, HSE06 gave a value for 43, and was 0.13 eV off on average (7% of the gap). That missed our marks, but beat predicting no change between like cases. Against 24 measured levels of transition metals placed likewise, HSE06 was 0.18 eV off on average (13% of the gap). That passed our check. Against 9 measured levels in insulators, which are less surely assigned, HSE06 gave a value for 7, and was 0.54 eV off on average (8% of the insulator's calculated gap), mostly too low. That missed our marks, but beat predicting no change between like cases. Against 36 measured valence offsets at insulators, HSE06 was 0.73 eV off on average (36% of their size), mostly too low. That missed our marks, but beat predicting no change between like cases. HSE06's isotropic hyperfine couplings were a median of 22% from 9 measured ones. That missed our marks, but beat predicting no change between like cases. For Al₂O₃ on GaN(0001), the HSE06 barrier for holes from GaN into amorphous Al₂O₃, at its (0001) face, is 0.65 eV (60%) under the median of 5 laboratories' measurements, which span 1.4 eV. For Al₂O₃ on GaN(0001), the HSE06 barrier for holes from GaN into amorphous Al₂O₃, at its (000-1) face, is 0.56 eV (28%) under one laboratory's measurement. For Al₂O₃ on GaN(0001), the HSE06 barrier for electrons from GaN into amorphous Al₂O₃, at its (0001) face, is 0.40 eV (18%) under one laboratory's measurement. On Al₂O₃ on GaN(0001): The disorder of so small a cell leaves a built-in field of about 0.9 V/nm in the film, in HSE06, which shifts its levels with depth. The Al₂O₃ has partly ordered, following the crystal, with its O in five planes, so it is no true glass, though its band edges are taken as the glass's."}, {"for": ["25%: a vacancy of O, with Al₀.₂₅Ga₀.₇₅N"], "about": "Plane-wave PAW DFT, with waves that fade out about a cutoff of 510 eV and end at 561, the one k-point (¼, ¼, ¼) and 0.01 eV of Gaussian smearing. The meta-GGA r²SCAN and the screened hybrid HSE06 each relaxed all the atoms, at a fixed lattice. The learned potential PET-MAD proposed the forms. Each defect is in its lowest held charge, and a group such as OH is whole unless a note says otherwise. A layer's band edges are calculated apart, in the same functional on a k-mesh, and lined up by the potential at its inner atoms. They are the bulk material's, and lack a thin layer's confinement, though a monolayer's are those of the lone sheet. A crystal's have r²SCAN's shift from spin–orbit coupling, which nothing else has, and a glass's lie in the tails of its bands. Against 10 measured activation energies of H₂'s reaction with dangling bonds and of the H's loss, with zero-point terms, HSE06 was 0.35 eV off on average (16% of their size). That missed our marks, but beat predicting no change between like cases. The others' mean misses were: HISS 0.36 eV (17%), r²SCAN 0.39 eV (18%). At the Si and Ge of a channel, its barriers counted from H₂ in the gas were on average 0.33 eV too low (21%), and its energies to free an H atom 0.48 eV too high (18%). Some of the measured barriers count from H₂ dissolved in the oxide, which could move that first error by 0.1 eV (6%) either way. Those are all in Si, SiGe, SiC or SiO₂, and no other material's, passivant's or step's energy was checked. r²SCAN's anharmonic X–H stretches were on average 2.6% from 12 measured ones, some of them on free surfaces. That failed our check, as it did no better between like cases than predicting no change. Against 10 measured levels of dangling bonds at Si and SiC under SiO₂, HSE06 was 0.58 eV off on average (28% of the gap). That failed our check, as it did no better between like cases than predicting no change. On Si its +1/0 levels were on average 0.31 eV too low (28%), and its 0/−1 levels 0.13 eV too high (12%). On SiC those of a C adatom over a second-layer C, which may not be the measured centre, were 2.01 eV too high (62%). On the hollow site, which was tried afterwards, its +1/0 level was 0.43 eV too low (13%), and its 0/−1 level 0.92 eV too high (28%). Against 46 measured levels of main-group defects in bulk crystals, placed in the middle of such stacks' channels, HSE06 gave a value for 43, and was 0.13 eV off on average (7% of the gap). That missed our marks, but beat predicting no change between like cases. Against 24 measured levels of transition metals placed likewise, HSE06 was 0.18 eV off on average (13% of the gap). That passed our check. Against 9 measured levels in insulators, which are less surely assigned, HSE06 gave a value for 7, and was 0.54 eV off on average (8% of the insulator's calculated gap), mostly too low. That missed our marks, but beat predicting no change between like cases. Against 36 measured valence offsets at insulators, HSE06 was 0.73 eV off on average (36% of their size), mostly too low. That missed our marks, but beat predicting no change between like cases. HSE06's isotropic hyperfine couplings were a median of 22% from 9 measured ones. That missed our marks, but beat predicting no change between like cases. For Al₂O₃ on Al₀.₂₅Ga₀.₇₅N(0001), the HSE06 barrier for holes from Al₀.₂₅Ga₀.₇₅N into amorphous Al₂O₃, at its (0001) face, is 0.77 eV (77%) under the median of 2 laboratories' measurements. For Al₂O₃ on Al₀.₂₅Ga₀.₇₅N(0001), the HSE06 barrier for electrons from Al₀.₂₅Ga₀.₇₅N into amorphous Al₂O₃, at its (0001) face, is 0.64 eV (30%) under one laboratory's measurement. On Al₂O₃ on Al₀.₂₅Ga₀.₇₅N(0001): The disorder of so small a cell leaves a built-in field of about 0.6 V/nm in the film, in HSE06, which shifts its levels with depth. The Al₂O₃ has partly ordered, following the crystal, with its O in five planes, so it is no true glass, though its band edges are taken as the glass's."}], "members": [{"member": "0%: a vacancy of O, with GaN", "note": "At mid-gap HSE06 has the charge +2 when bare, and +3 with the passivant. In HSE06's charge +3 the passivant has left the vacancy's neighbours, and bonds only to O250. The vacancy has itself moved or spread, so that charge's energies and levels include a rearrangement. In HSE06's charge +2 the passivant has left the vacancy's neighbours, and bonds only to O216. That charge's energies and levels are those of the open vacancy with the passivant beside it. In HSE06's charge +1 the passivant has left the vacancy's neighbours, and bonds only to N11. The stack's own N11 lies within 1.2 Å of the vacant site, so that charge's energies and levels aren't those of an open vacancy. In HSE06's charge 0 the passivant has left the vacancy's neighbours, and bonds only to N11. The stack's own N11 lies within 1.2 Å of the vacant site, so that charge's energies and levels aren't those of an open vacancy. This site's other passivants may count from the higher form, so their energies needn't compare with these. Bare: In HSE06's charge +2 the form given has rebonded, so that the defect left the site at which it was made, or spread into the glass. A level to a charge that stayed includes that rearrangement, which needn't be undone when the carrier returns. Bare: In HSE06's charge 0, −1 and −2 a neighbouring N has moved into the vacant site and left its own, which makes another defect. So a level between such a charge and another joins two different defects. With the passivant: In HSE06's charge +3 the form given has rebonded, so that the defect left the site at which it was made, or spread into the glass. A level to a charge that stayed includes that rearrangement, which needn't be undone when the carrier returns. With the passivant: In HSE06 these atoms have left their sites in the clean stack, by up to 2.8 Å: in charge +2, Al236; in charge +1 and 0, N11; in charge −1, H286. The energies and levels of such a charge include that rearrangement. With the passivant: In charge +2 the atoms ended in different forms in HSE06 and r²SCAN, so part of their difference is one of structure."}, {"member": "25%: a vacancy of O, with Al₀.₂₅Ga₀.₇₅N", "note": "At mid-gap HSE06 has the charge 0 when bare, and +1 with the passivant. In HSE06's charge +3 the passivant has left the vacancy's neighbours, and bonds only to O237. That charge's energies and levels are those of the open vacancy with the passivant beside it. In HSE06's charge +2 the passivant has left the vacancy's neighbours, and bonds only to O237. That charge's energies and levels are those of the open vacancy with the passivant beside it. In HSE06's charge +1 the passivant has left the vacancy's neighbours, and bonds only to N11. The stack's own N11 lies within 1.2 Å of the vacant site, so that charge's energies and levels aren't those of an open vacancy. In HSE06's charge 0 the passivant has left the vacancy's neighbours, and bonds only to N11. The stack's own N11 lies within 1.2 Å of the vacant site, so that charge's energies and levels aren't those of an open vacancy. Bare: In r²SCAN charge +2 lies 3.82 eV lower, by its relaxation alone, once the defect has moved to a site nearby, which isn't counted here. Bare: In HSE06's charge +1, 0, −1 and −2 a neighbouring N has moved into the vacant site and left its own, which makes another defect. So a level between such a charge and another joins two different defects. With the passivant: In r²SCAN charge +3 lies 2.99 eV lower, by its relaxation alone, once the defect has moved to a site nearby, which isn't counted here. With the passivant: In HSE06 these atoms have left their sites in the clean stack, by up to 2.8 Å: in charge +1 and 0, N11; in charge −1, H286. The energies and levels of such a charge include that rearrangement."}]}, {"quantity": "the level +3/+2 with the passivant, in eV over the valence edge of the material that each member names", "methods_and_checks": [{"for": ["0%: a vacancy of O, with GaN"], "about": "Plane-wave PAW DFT, with waves that fade out about a cutoff of 510 eV and end at 561, the one k-point (¼, ¼, ¼) and 0.01 eV of Gaussian smearing. The meta-GGA r²SCAN and the screened hybrid HSE06 each relaxed all the atoms, at a fixed lattice. The learned potential PET-MAD proposed the forms. Each defect is in its lowest held charge, and a group such as OH is whole unless a note says otherwise. A layer's band edges are calculated apart, in the same functional on a k-mesh, and lined up by the potential at its inner atoms. They are the bulk material's, and lack a thin layer's confinement, though a monolayer's are those of the lone sheet. A crystal's have r²SCAN's shift from spin–orbit coupling, which nothing else has, and a glass's lie in the tails of its bands. Against 10 measured activation energies of H₂'s reaction with dangling bonds and of the H's loss, with zero-point terms, HSE06 was 0.35 eV off on average (16% of their size). That missed our marks, but beat predicting no change between like cases. The others' mean misses were: HISS 0.36 eV (17%), r²SCAN 0.39 eV (18%). At the Si and Ge of a channel, its barriers counted from H₂ in the gas were on average 0.33 eV too low (21%), and its energies to free an H atom 0.48 eV too high (18%). Some of the measured barriers count from H₂ dissolved in the oxide, which could move that first error by 0.1 eV (6%) either way. Those are all in Si, SiGe, SiC or SiO₂, and no other material's, passivant's or step's energy was checked. r²SCAN's anharmonic X–H stretches were on average 2.6% from 12 measured ones, some of them on free surfaces. That failed our check, as it did no better between like cases than predicting no change. Against 10 measured levels of dangling bonds at Si and SiC under SiO₂, HSE06 was 0.58 eV off on average (28% of the gap). That failed our check, as it did no better between like cases than predicting no change. On Si its +1/0 levels were on average 0.31 eV too low (28%), and its 0/−1 levels 0.13 eV too high (12%). On SiC those of a C adatom over a second-layer C, which may not be the measured centre, were 2.01 eV too high (62%). On the hollow site, which was tried afterwards, its +1/0 level was 0.43 eV too low (13%), and its 0/−1 level 0.92 eV too high (28%). Against 46 measured levels of main-group defects in bulk crystals, placed in the middle of such stacks' channels, HSE06 gave a value for 43, and was 0.13 eV off on average (7% of the gap). That missed our marks, but beat predicting no change between like cases. Against 24 measured levels of transition metals placed likewise, HSE06 was 0.18 eV off on average (13% of the gap). That passed our check. Against 9 measured levels in insulators, which are less surely assigned, HSE06 gave a value for 7, and was 0.54 eV off on average (8% of the insulator's calculated gap), mostly too low. That missed our marks, but beat predicting no change between like cases. Against 36 measured valence offsets at insulators, HSE06 was 0.73 eV off on average (36% of their size), mostly too low. That missed our marks, but beat predicting no change between like cases. HSE06's isotropic hyperfine couplings were a median of 22% from 9 measured ones. That missed our marks, but beat predicting no change between like cases. For Al₂O₃ on GaN(0001), the HSE06 barrier for holes from GaN into amorphous Al₂O₃, at its (0001) face, is 0.65 eV (60%) under the median of 5 laboratories' measurements, which span 1.4 eV. For Al₂O₃ on GaN(0001), the HSE06 barrier for holes from GaN into amorphous Al₂O₃, at its (000-1) face, is 0.56 eV (28%) under one laboratory's measurement. For Al₂O₃ on GaN(0001), the HSE06 barrier for electrons from GaN into amorphous Al₂O₃, at its (0001) face, is 0.40 eV (18%) under one laboratory's measurement. On Al₂O₃ on GaN(0001): The disorder of so small a cell leaves a built-in field of about 0.9 V/nm in the film, in HSE06, which shifts its levels with depth. The Al₂O₃ has partly ordered, following the crystal, with its O in five planes, so it is no true glass, though its band edges are taken as the glass's."}, {"for": ["25%: a vacancy of O, with Al₀.₂₅Ga₀.₇₅N"], "about": "Plane-wave PAW DFT, with waves that fade out about a cutoff of 510 eV and end at 561, the one k-point (¼, ¼, ¼) and 0.01 eV of Gaussian smearing. The meta-GGA r²SCAN and the screened hybrid HSE06 each relaxed all the atoms, at a fixed lattice. The learned potential PET-MAD proposed the forms. Each defect is in its lowest held charge, and a group such as OH is whole unless a note says otherwise. A layer's band edges are calculated apart, in the same functional on a k-mesh, and lined up by the potential at its inner atoms. They are the bulk material's, and lack a thin layer's confinement, though a monolayer's are those of the lone sheet. A crystal's have r²SCAN's shift from spin–orbit coupling, which nothing else has, and a glass's lie in the tails of its bands. Against 10 measured activation energies of H₂'s reaction with dangling bonds and of the H's loss, with zero-point terms, HSE06 was 0.35 eV off on average (16% of their size). That missed our marks, but beat predicting no change between like cases. The others' mean misses were: HISS 0.36 eV (17%), r²SCAN 0.39 eV (18%). At the Si and Ge of a channel, its barriers counted from H₂ in the gas were on average 0.33 eV too low (21%), and its energies to free an H atom 0.48 eV too high (18%). Some of the measured barriers count from H₂ dissolved in the oxide, which could move that first error by 0.1 eV (6%) either way. Those are all in Si, SiGe, SiC or SiO₂, and no other material's, passivant's or step's energy was checked. r²SCAN's anharmonic X–H stretches were on average 2.6% from 12 measured ones, some of them on free surfaces. That failed our check, as it did no better between like cases than predicting no change. Against 10 measured levels of dangling bonds at Si and SiC under SiO₂, HSE06 was 0.58 eV off on average (28% of the gap). That failed our check, as it did no better between like cases than predicting no change. On Si its +1/0 levels were on average 0.31 eV too low (28%), and its 0/−1 levels 0.13 eV too high (12%). On SiC those of a C adatom over a second-layer C, which may not be the measured centre, were 2.01 eV too high (62%). On the hollow site, which was tried afterwards, its +1/0 level was 0.43 eV too low (13%), and its 0/−1 level 0.92 eV too high (28%). Against 46 measured levels of main-group defects in bulk crystals, placed in the middle of such stacks' channels, HSE06 gave a value for 43, and was 0.13 eV off on average (7% of the gap). That missed our marks, but beat predicting no change between like cases. Against 24 measured levels of transition metals placed likewise, HSE06 was 0.18 eV off on average (13% of the gap). That passed our check. Against 9 measured levels in insulators, which are less surely assigned, HSE06 gave a value for 7, and was 0.54 eV off on average (8% of the insulator's calculated gap), mostly too low. That missed our marks, but beat predicting no change between like cases. Against 36 measured valence offsets at insulators, HSE06 was 0.73 eV off on average (36% of their size), mostly too low. That missed our marks, but beat predicting no change between like cases. HSE06's isotropic hyperfine couplings were a median of 22% from 9 measured ones. That missed our marks, but beat predicting no change between like cases. For Al₂O₃ on Al₀.₂₅Ga₀.₇₅N(0001), the HSE06 barrier for holes from Al₀.₂₅Ga₀.₇₅N into amorphous Al₂O₃, at its (0001) face, is 0.77 eV (77%) under the median of 2 laboratories' measurements. For Al₂O₃ on Al₀.₂₅Ga₀.₇₅N(0001), the HSE06 barrier for electrons from Al₀.₂₅Ga₀.₇₅N into amorphous Al₂O₃, at its (0001) face, is 0.64 eV (30%) under one laboratory's measurement. On Al₂O₃ on Al₀.₂₅Ga₀.₇₅N(0001): The disorder of so small a cell leaves a built-in field of about 0.6 V/nm in the film, in HSE06, which shifts its levels with depth. The Al₂O₃ has partly ordered, following the crystal, with its O in five planes, so it is no true glass, though its band edges are taken as the glass's."}], "members": [{"member": "0%: a vacancy of O, with GaN", "note": "In HSE06 these two charges are never the lowest together. In HSE06's charge +3 the passivant has left the vacancy's neighbours, and bonds only to O250. The vacancy has itself moved or spread, so that charge's energies and levels include a rearrangement. In HSE06's charge +2 the passivant has left the vacancy's neighbours, and bonds only to O216. That charge's energies and levels are those of the open vacancy with the passivant beside it. In HSE06's charge +1 the passivant has left the vacancy's neighbours, and bonds only to N11. The stack's own N11 lies within 1.2 Å of the vacant site, so that charge's energies and levels aren't those of an open vacancy. In HSE06's charge 0 the passivant has left the vacancy's neighbours, and bonds only to N11. The stack's own N11 lies within 1.2 Å of the vacant site, so that charge's energies and levels aren't those of an open vacancy. This site's other passivants may count from the higher form, so their energies needn't compare with these. Bare: In HSE06's charge +2 the form given has rebonded, so that the defect left the site at which it was made, or spread into the glass. A level to a charge that stayed includes that rearrangement, which needn't be undone when the carrier returns. Bare: In HSE06's charge 0, −1 and −2 a neighbouring N has moved into the vacant site and left its own, which makes another defect. So a level between such a charge and another joins two different defects. With the passivant: In HSE06's charge +3 the form given has rebonded, so that the defect left the site at which it was made, or spread into the glass. A level to a charge that stayed includes that rearrangement, which needn't be undone when the carrier returns. With the passivant: In HSE06 these atoms have left their sites in the clean stack, by up to 2.8 Å: in charge +2, Al236; in charge +1 and 0, N11; in charge −1, H286. The energies and levels of such a charge include that rearrangement. With the passivant: In charge +2 the atoms ended in different forms in HSE06 and r²SCAN, so part of their difference is one of structure.", "HSE06": 3.67, "HISS": 4.34, "TASK": 3.6, "r²SCAN": 3.05}, {"member": "25%: a vacancy of O, with Al₀.₂₅Ga₀.₇₅N", "note": "In HSE06 these two charges are never the lowest together. In HSE06's charge +3 the passivant has left the vacancy's neighbours, and bonds only to O237. That charge's energies and levels are those of the open vacancy with the passivant beside it. In HSE06's charge +2 the passivant has left the vacancy's neighbours, and bonds only to O237. That charge's energies and levels are those of the open vacancy with the passivant beside it. In HSE06's charge +1 the passivant has left the vacancy's neighbours, and bonds only to N11. The stack's own N11 lies within 1.2 Å of the vacant site, so that charge's energies and levels aren't those of an open vacancy. In HSE06's charge 0 the passivant has left the vacancy's neighbours, and bonds only to N11. The stack's own N11 lies within 1.2 Å of the vacant site, so that charge's energies and levels aren't those of an open vacancy. Bare: In r²SCAN charge +2 lies 3.82 eV lower, by its relaxation alone, once the defect has moved to a site nearby, which isn't counted here. Bare: In HSE06's charge +1, 0, −1 and −2 a neighbouring N has moved into the vacant site and left its own, which makes another defect. So a level between such a charge and another joins two different defects. With the passivant: In r²SCAN charge +3 lies 2.99 eV lower, by its relaxation alone, once the defect has moved to a site nearby, which isn't counted here. With the passivant: In HSE06 these atoms have left their sites in the clean stack, by up to 2.8 Å: in charge +1 and 0, N11; in charge −1, H286. The energies and levels of such a charge include that rearrangement.", "HSE06": 1.14, "HISS": 1.47, "TASK": 0.62}]}, {"quantity": "the level +3/+1 with the passivant, in eV over the valence edge of the material that each member names", "methods_and_checks": [{"for": ["0%: a vacancy of O, with GaN"], "about": "Plane-wave PAW DFT, with waves that fade out about a cutoff of 510 eV and end at 561, the one k-point (¼, ¼, ¼) and 0.01 eV of Gaussian smearing. The meta-GGA r²SCAN and the screened hybrid HSE06 each relaxed all the atoms, at a fixed lattice. The learned potential PET-MAD proposed the forms. Each defect is in its lowest held charge, and a group such as OH is whole unless a note says otherwise. A layer's band edges are calculated apart, in the same functional on a k-mesh, and lined up by the potential at its inner atoms. They are the bulk material's, and lack a thin layer's confinement, though a monolayer's are those of the lone sheet. A crystal's have r²SCAN's shift from spin–orbit coupling, which nothing else has, and a glass's lie in the tails of its bands. Against 10 measured activation energies of H₂'s reaction with dangling bonds and of the H's loss, with zero-point terms, HSE06 was 0.35 eV off on average (16% of their size). That missed our marks, but beat predicting no change between like cases. The others' mean misses were: HISS 0.36 eV (17%), r²SCAN 0.39 eV (18%). At the Si and Ge of a channel, its barriers counted from H₂ in the gas were on average 0.33 eV too low (21%), and its energies to free an H atom 0.48 eV too high (18%). Some of the measured barriers count from H₂ dissolved in the oxide, which could move that first error by 0.1 eV (6%) either way. Those are all in Si, SiGe, SiC or SiO₂, and no other material's, passivant's or step's energy was checked. r²SCAN's anharmonic X–H stretches were on average 2.6% from 12 measured ones, some of them on free surfaces. That failed our check, as it did no better between like cases than predicting no change. Against 10 measured levels of dangling bonds at Si and SiC under SiO₂, HSE06 was 0.58 eV off on average (28% of the gap). That failed our check, as it did no better between like cases than predicting no change. On Si its +1/0 levels were on average 0.31 eV too low (28%), and its 0/−1 levels 0.13 eV too high (12%). On SiC those of a C adatom over a second-layer C, which may not be the measured centre, were 2.01 eV too high (62%). On the hollow site, which was tried afterwards, its +1/0 level was 0.43 eV too low (13%), and its 0/−1 level 0.92 eV too high (28%). Against 46 measured levels of main-group defects in bulk crystals, placed in the middle of such stacks' channels, HSE06 gave a value for 43, and was 0.13 eV off on average (7% of the gap). That missed our marks, but beat predicting no change between like cases. Against 24 measured levels of transition metals placed likewise, HSE06 was 0.18 eV off on average (13% of the gap). That passed our check. Against 9 measured levels in insulators, which are less surely assigned, HSE06 gave a value for 7, and was 0.54 eV off on average (8% of the insulator's calculated gap), mostly too low. That missed our marks, but beat predicting no change between like cases. Against 36 measured valence offsets at insulators, HSE06 was 0.73 eV off on average (36% of their size), mostly too low. That missed our marks, but beat predicting no change between like cases. HSE06's isotropic hyperfine couplings were a median of 22% from 9 measured ones. That missed our marks, but beat predicting no change between like cases. For Al₂O₃ on GaN(0001), the HSE06 barrier for holes from GaN into amorphous Al₂O₃, at its (0001) face, is 0.65 eV (60%) under the median of 5 laboratories' measurements, which span 1.4 eV. For Al₂O₃ on GaN(0001), the HSE06 barrier for holes from GaN into amorphous Al₂O₃, at its (000-1) face, is 0.56 eV (28%) under one laboratory's measurement. For Al₂O₃ on GaN(0001), the HSE06 barrier for electrons from GaN into amorphous Al₂O₃, at its (0001) face, is 0.40 eV (18%) under one laboratory's measurement. On Al₂O₃ on GaN(0001): The disorder of so small a cell leaves a built-in field of about 0.9 V/nm in the film, in HSE06, which shifts its levels with depth. The Al₂O₃ has partly ordered, following the crystal, with its O in five planes, so it is no true glass, though its band edges are taken as the glass's."}, {"for": ["25%: a vacancy of O, with Al₀.₂₅Ga₀.₇₅N"], "about": "Plane-wave PAW DFT, with waves that fade out about a cutoff of 510 eV and end at 561, the one k-point (¼, ¼, ¼) and 0.01 eV of Gaussian smearing. The meta-GGA r²SCAN and the screened hybrid HSE06 each relaxed all the atoms, at a fixed lattice. The learned potential PET-MAD proposed the forms. Each defect is in its lowest held charge, and a group such as OH is whole unless a note says otherwise. A layer's band edges are calculated apart, in the same functional on a k-mesh, and lined up by the potential at its inner atoms. They are the bulk material's, and lack a thin layer's confinement, though a monolayer's are those of the lone sheet. A crystal's have r²SCAN's shift from spin–orbit coupling, which nothing else has, and a glass's lie in the tails of its bands. Against 10 measured activation energies of H₂'s reaction with dangling bonds and of the H's loss, with zero-point terms, HSE06 was 0.35 eV off on average (16% of their size). That missed our marks, but beat predicting no change between like cases. The others' mean misses were: HISS 0.36 eV (17%), r²SCAN 0.39 eV (18%). At the Si and Ge of a channel, its barriers counted from H₂ in the gas were on average 0.33 eV too low (21%), and its energies to free an H atom 0.48 eV too high (18%). Some of the measured barriers count from H₂ dissolved in the oxide, which could move that first error by 0.1 eV (6%) either way. Those are all in Si, SiGe, SiC or SiO₂, and no other material's, passivant's or step's energy was checked. r²SCAN's anharmonic X–H stretches were on average 2.6% from 12 measured ones, some of them on free surfaces. That failed our check, as it did no better between like cases than predicting no change. Against 10 measured levels of dangling bonds at Si and SiC under SiO₂, HSE06 was 0.58 eV off on average (28% of the gap). That failed our check, as it did no better between like cases than predicting no change. On Si its +1/0 levels were on average 0.31 eV too low (28%), and its 0/−1 levels 0.13 eV too high (12%). On SiC those of a C adatom over a second-layer C, which may not be the measured centre, were 2.01 eV too high (62%). On the hollow site, which was tried afterwards, its +1/0 level was 0.43 eV too low (13%), and its 0/−1 level 0.92 eV too high (28%). Against 46 measured levels of main-group defects in bulk crystals, placed in the middle of such stacks' channels, HSE06 gave a value for 43, and was 0.13 eV off on average (7% of the gap). That missed our marks, but beat predicting no change between like cases. Against 24 measured levels of transition metals placed likewise, HSE06 was 0.18 eV off on average (13% of the gap). That passed our check. Against 9 measured levels in insulators, which are less surely assigned, HSE06 gave a value for 7, and was 0.54 eV off on average (8% of the insulator's calculated gap), mostly too low. That missed our marks, but beat predicting no change between like cases. Against 36 measured valence offsets at insulators, HSE06 was 0.73 eV off on average (36% of their size), mostly too low. That missed our marks, but beat predicting no change between like cases. HSE06's isotropic hyperfine couplings were a median of 22% from 9 measured ones. That missed our marks, but beat predicting no change between like cases. For Al₂O₃ on Al₀.₂₅Ga₀.₇₅N(0001), the HSE06 barrier for holes from Al₀.₂₅Ga₀.₇₅N into amorphous Al₂O₃, at its (0001) face, is 0.77 eV (77%) under the median of 2 laboratories' measurements. For Al₂O₃ on Al₀.₂₅Ga₀.₇₅N(0001), the HSE06 barrier for electrons from Al₀.₂₅Ga₀.₇₅N into amorphous Al₂O₃, at its (0001) face, is 0.64 eV (30%) under one laboratory's measurement. On Al₂O₃ on Al₀.₂₅Ga₀.₇₅N(0001): The disorder of so small a cell leaves a built-in field of about 0.6 V/nm in the film, in HSE06, which shifts its levels with depth. The Al₂O₃ has partly ordered, following the crystal, with its O in five planes, so it is no true glass, though its band edges are taken as the glass's."}], "members": [{"member": "0%: a vacancy of O, with GaN", "note": "In HSE06's charge +3 the passivant has left the vacancy's neighbours, and bonds only to O250. The vacancy has itself moved or spread, so that charge's energies and levels include a rearrangement. In HSE06's charge +2 the passivant has left the vacancy's neighbours, and bonds only to O216. That charge's energies and levels are those of the open vacancy with the passivant beside it. In HSE06's charge +1 the passivant has left the vacancy's neighbours, and bonds only to N11. The stack's own N11 lies within 1.2 Å of the vacant site, so that charge's energies and levels aren't those of an open vacancy. In HSE06's charge 0 the passivant has left the vacancy's neighbours, and bonds only to N11. The stack's own N11 lies within 1.2 Å of the vacant site, so that charge's energies and levels aren't those of an open vacancy. This site's other passivants may count from the higher form, so their energies needn't compare with these. Bare: In HSE06's charge +2 the form given has rebonded, so that the defect left the site at which it was made, or spread into the glass. A level to a charge that stayed includes that rearrangement, which needn't be undone when the carrier returns. Bare: In HSE06's charge 0, −1 and −2 a neighbouring N has moved into the vacant site and left its own, which makes another defect. So a level between such a charge and another joins two different defects. With the passivant: In HSE06's charge +3 the form given has rebonded, so that the defect left the site at which it was made, or spread into the glass. A level to a charge that stayed includes that rearrangement, which needn't be undone when the carrier returns. With the passivant: In HSE06 these atoms have left their sites in the clean stack, by up to 2.8 Å: in charge +2, Al236; in charge +1 and 0, N11; in charge −1, H286. The energies and levels of such a charge include that rearrangement. With the passivant: In charge +2 the atoms ended in different forms in HSE06 and r²SCAN, so part of their difference is one of structure.", "HSE06": 2.11, "HISS": 2.56, "TASK": 1.67, "r²SCAN": 1.49}, {"member": "25%: a vacancy of O, with Al₀.₂₅Ga₀.₇₅N", "note": "In HSE06's charge +3 the passivant has left the vacancy's neighbours, and bonds only to O237. That charge's energies and levels are those of the open vacancy with the passivant beside it. In HSE06's charge +2 the passivant has left the vacancy's neighbours, and bonds only to O237. That charge's energies and levels are those of the open vacancy with the passivant beside it. In HSE06's charge +1 the passivant has left the vacancy's neighbours, and bonds only to N11. The stack's own N11 lies within 1.2 Å of the vacant site, so that charge's energies and levels aren't those of an open vacancy. In HSE06's charge 0 the passivant has left the vacancy's neighbours, and bonds only to N11. The stack's own N11 lies within 1.2 Å of the vacant site, so that charge's energies and levels aren't those of an open vacancy. Bare: In r²SCAN charge +2 lies 3.82 eV lower, by its relaxation alone, once the defect has moved to a site nearby, which isn't counted here. Bare: In HSE06's charge +1, 0, −1 and −2 a neighbouring N has moved into the vacant site and left its own, which makes another defect. So a level between such a charge and another joins two different defects. With the passivant: In r²SCAN charge +3 lies 2.99 eV lower, by its relaxation alone, once the defect has moved to a site nearby, which isn't counted here. With the passivant: In HSE06 these atoms have left their sites in the clean stack, by up to 2.8 Å: in charge +1 and 0, N11; in charge −1, H286. The energies and levels of such a charge include that rearrangement."}]}, {"quantity": "the level +2/+1 with the passivant, in eV over the valence edge of the material that each member names", "methods_and_checks": [{"for": ["0%: a vacancy of O, with GaN"], "about": "Plane-wave PAW DFT, with waves that fade out about a cutoff of 510 eV and end at 561, the one k-point (¼, ¼, ¼) and 0.01 eV of Gaussian smearing. The meta-GGA r²SCAN and the screened hybrid HSE06 each relaxed all the atoms, at a fixed lattice. The learned potential PET-MAD proposed the forms. Each defect is in its lowest held charge, and a group such as OH is whole unless a note says otherwise. A layer's band edges are calculated apart, in the same functional on a k-mesh, and lined up by the potential at its inner atoms. They are the bulk material's, and lack a thin layer's confinement, though a monolayer's are those of the lone sheet. A crystal's have r²SCAN's shift from spin–orbit coupling, which nothing else has, and a glass's lie in the tails of its bands. Against 10 measured activation energies of H₂'s reaction with dangling bonds and of the H's loss, with zero-point terms, HSE06 was 0.35 eV off on average (16% of their size). That missed our marks, but beat predicting no change between like cases. The others' mean misses were: HISS 0.36 eV (17%), r²SCAN 0.39 eV (18%). At the Si and Ge of a channel, its barriers counted from H₂ in the gas were on average 0.33 eV too low (21%), and its energies to free an H atom 0.48 eV too high (18%). Some of the measured barriers count from H₂ dissolved in the oxide, which could move that first error by 0.1 eV (6%) either way. Those are all in Si, SiGe, SiC or SiO₂, and no other material's, passivant's or step's energy was checked. r²SCAN's anharmonic X–H stretches were on average 2.6% from 12 measured ones, some of them on free surfaces. That failed our check, as it did no better between like cases than predicting no change. Against 10 measured levels of dangling bonds at Si and SiC under SiO₂, HSE06 was 0.58 eV off on average (28% of the gap). That failed our check, as it did no better between like cases than predicting no change. On Si its +1/0 levels were on average 0.31 eV too low (28%), and its 0/−1 levels 0.13 eV too high (12%). On SiC those of a C adatom over a second-layer C, which may not be the measured centre, were 2.01 eV too high (62%). On the hollow site, which was tried afterwards, its +1/0 level was 0.43 eV too low (13%), and its 0/−1 level 0.92 eV too high (28%). Against 46 measured levels of main-group defects in bulk crystals, placed in the middle of such stacks' channels, HSE06 gave a value for 43, and was 0.13 eV off on average (7% of the gap). That missed our marks, but beat predicting no change between like cases. Against 24 measured levels of transition metals placed likewise, HSE06 was 0.18 eV off on average (13% of the gap). That passed our check. Against 9 measured levels in insulators, which are less surely assigned, HSE06 gave a value for 7, and was 0.54 eV off on average (8% of the insulator's calculated gap), mostly too low. That missed our marks, but beat predicting no change between like cases. Against 36 measured valence offsets at insulators, HSE06 was 0.73 eV off on average (36% of their size), mostly too low. That missed our marks, but beat predicting no change between like cases. HSE06's isotropic hyperfine couplings were a median of 22% from 9 measured ones. That missed our marks, but beat predicting no change between like cases. For Al₂O₃ on GaN(0001), the HSE06 barrier for holes from GaN into amorphous Al₂O₃, at its (0001) face, is 0.65 eV (60%) under the median of 5 laboratories' measurements, which span 1.4 eV. For Al₂O₃ on GaN(0001), the HSE06 barrier for holes from GaN into amorphous Al₂O₃, at its (000-1) face, is 0.56 eV (28%) under one laboratory's measurement. For Al₂O₃ on GaN(0001), the HSE06 barrier for electrons from GaN into amorphous Al₂O₃, at its (0001) face, is 0.40 eV (18%) under one laboratory's measurement. On Al₂O₃ on GaN(0001): The disorder of so small a cell leaves a built-in field of about 0.9 V/nm in the film, in HSE06, which shifts its levels with depth. The Al₂O₃ has partly ordered, following the crystal, with its O in five planes, so it is no true glass, though its band edges are taken as the glass's."}, {"for": ["25%: a vacancy of O, with Al₀.₂₅Ga₀.₇₅N"], "about": "Plane-wave PAW DFT, with waves that fade out about a cutoff of 510 eV and end at 561, the one k-point (¼, ¼, ¼) and 0.01 eV of Gaussian smearing. The meta-GGA r²SCAN and the screened hybrid HSE06 each relaxed all the atoms, at a fixed lattice. The learned potential PET-MAD proposed the forms. Each defect is in its lowest held charge, and a group such as OH is whole unless a note says otherwise. A layer's band edges are calculated apart, in the same functional on a k-mesh, and lined up by the potential at its inner atoms. They are the bulk material's, and lack a thin layer's confinement, though a monolayer's are those of the lone sheet. A crystal's have r²SCAN's shift from spin–orbit coupling, which nothing else has, and a glass's lie in the tails of its bands. Against 10 measured activation energies of H₂'s reaction with dangling bonds and of the H's loss, with zero-point terms, HSE06 was 0.35 eV off on average (16% of their size). That missed our marks, but beat predicting no change between like cases. The others' mean misses were: HISS 0.36 eV (17%), r²SCAN 0.39 eV (18%). At the Si and Ge of a channel, its barriers counted from H₂ in the gas were on average 0.33 eV too low (21%), and its energies to free an H atom 0.48 eV too high (18%). Some of the measured barriers count from H₂ dissolved in the oxide, which could move that first error by 0.1 eV (6%) either way. Those are all in Si, SiGe, SiC or SiO₂, and no other material's, passivant's or step's energy was checked. r²SCAN's anharmonic X–H stretches were on average 2.6% from 12 measured ones, some of them on free surfaces. That failed our check, as it did no better between like cases than predicting no change. Against 10 measured levels of dangling bonds at Si and SiC under SiO₂, HSE06 was 0.58 eV off on average (28% of the gap). That failed our check, as it did no better between like cases than predicting no change. On Si its +1/0 levels were on average 0.31 eV too low (28%), and its 0/−1 levels 0.13 eV too high (12%). On SiC those of a C adatom over a second-layer C, which may not be the measured centre, were 2.01 eV too high (62%). On the hollow site, which was tried afterwards, its +1/0 level was 0.43 eV too low (13%), and its 0/−1 level 0.92 eV too high (28%). Against 46 measured levels of main-group defects in bulk crystals, placed in the middle of such stacks' channels, HSE06 gave a value for 43, and was 0.13 eV off on average (7% of the gap). That missed our marks, but beat predicting no change between like cases. Against 24 measured levels of transition metals placed likewise, HSE06 was 0.18 eV off on average (13% of the gap). That passed our check. Against 9 measured levels in insulators, which are less surely assigned, HSE06 gave a value for 7, and was 0.54 eV off on average (8% of the insulator's calculated gap), mostly too low. That missed our marks, but beat predicting no change between like cases. Against 36 measured valence offsets at insulators, HSE06 was 0.73 eV off on average (36% of their size), mostly too low. That missed our marks, but beat predicting no change between like cases. HSE06's isotropic hyperfine couplings were a median of 22% from 9 measured ones. That missed our marks, but beat predicting no change between like cases. For Al₂O₃ on Al₀.₂₅Ga₀.₇₅N(0001), the HSE06 barrier for holes from Al₀.₂₅Ga₀.₇₅N into amorphous Al₂O₃, at its (0001) face, is 0.77 eV (77%) under the median of 2 laboratories' measurements. For Al₂O₃ on Al₀.₂₅Ga₀.₇₅N(0001), the HSE06 barrier for electrons from Al₀.₂₅Ga₀.₇₅N into amorphous Al₂O₃, at its (0001) face, is 0.64 eV (30%) under one laboratory's measurement. On Al₂O₃ on Al₀.₂₅Ga₀.₇₅N(0001): The disorder of so small a cell leaves a built-in field of about 0.6 V/nm in the film, in HSE06, which shifts its levels with depth. The Al₂O₃ has partly ordered, following the crystal, with its O in five planes, so it is no true glass, though its band edges are taken as the glass's."}], "members": [{"member": "0%: a vacancy of O, with GaN", "note": "In HSE06 these two charges are never the lowest together. In HSE06's charge +3 the passivant has left the vacancy's neighbours, and bonds only to O250. The vacancy has itself moved or spread, so that charge's energies and levels include a rearrangement. In HSE06's charge +2 the passivant has left the vacancy's neighbours, and bonds only to O216. That charge's energies and levels are those of the open vacancy with the passivant beside it. In HSE06's charge +1 the passivant has left the vacancy's neighbours, and bonds only to N11. The stack's own N11 lies within 1.2 Å of the vacant site, so that charge's energies and levels aren't those of an open vacancy. In HSE06's charge 0 the passivant has left the vacancy's neighbours, and bonds only to N11. The stack's own N11 lies within 1.2 Å of the vacant site, so that charge's energies and levels aren't those of an open vacancy. This site's other passivants may count from the higher form, so their energies needn't compare with these. Bare: In HSE06's charge +2 the form given has rebonded, so that the defect left the site at which it was made, or spread into the glass. A level to a charge that stayed includes that rearrangement, which needn't be undone when the carrier returns. Bare: In HSE06's charge 0, −1 and −2 a neighbouring N has moved into the vacant site and left its own, which makes another defect. So a level between such a charge and another joins two different defects. With the passivant: In HSE06's charge +3 the form given has rebonded, so that the defect left the site at which it was made, or spread into the glass. A level to a charge that stayed includes that rearrangement, which needn't be undone when the carrier returns. With the passivant: In HSE06 these atoms have left their sites in the clean stack, by up to 2.8 Å: in charge +2, Al236; in charge +1 and 0, N11; in charge −1, H286. The energies and levels of such a charge include that rearrangement. With the passivant: In charge +2 the atoms ended in different forms in HSE06 and r²SCAN, so part of their difference is one of structure.", "r²SCAN": -0.06}, {"member": "25%: a vacancy of O, with Al₀.₂₅Ga₀.₇₅N", "note": "In HSE06 these two charges are never the lowest together. In HSE06's charge +3 the passivant has left the vacancy's neighbours, and bonds only to O237. That charge's energies and levels are those of the open vacancy with the passivant beside it. In HSE06's charge +2 the passivant has left the vacancy's neighbours, and bonds only to O237. That charge's energies and levels are those of the open vacancy with the passivant beside it. In HSE06's charge +1 the passivant has left the vacancy's neighbours, and bonds only to N11. The stack's own N11 lies within 1.2 Å of the vacant site, so that charge's energies and levels aren't those of an open vacancy. In HSE06's charge 0 the passivant has left the vacancy's neighbours, and bonds only to N11. The stack's own N11 lies within 1.2 Å of the vacant site, so that charge's energies and levels aren't those of an open vacancy. Bare: In r²SCAN charge +2 lies 3.82 eV lower, by its relaxation alone, once the defect has moved to a site nearby, which isn't counted here. Bare: In HSE06's charge +1, 0, −1 and −2 a neighbouring N has moved into the vacant site and left its own, which makes another defect. So a level between such a charge and another joins two different defects. With the passivant: In r²SCAN charge +3 lies 2.99 eV lower, by its relaxation alone, once the defect has moved to a site nearby, which isn't counted here. With the passivant: In HSE06 these atoms have left their sites in the clean stack, by up to 2.8 Å: in charge +1 and 0, N11; in charge −1, H286. The energies and levels of such a charge include that rearrangement.", "TASK": -0.08}]}, {"quantity": "the level +1/0 with the passivant, in eV over the valence edge of the material that each member names", "methods_and_checks": [{"for": ["0%: a vacancy of O, with GaN"], "about": "Plane-wave PAW DFT, with waves that fade out about a cutoff of 510 eV and end at 561, the one k-point (¼, ¼, ¼) and 0.01 eV of Gaussian smearing. The meta-GGA r²SCAN and the screened hybrid HSE06 each relaxed all the atoms, at a fixed lattice. The learned potential PET-MAD proposed the forms. Each defect is in its lowest held charge, and a group such as OH is whole unless a note says otherwise. A layer's band edges are calculated apart, in the same functional on a k-mesh, and lined up by the potential at its inner atoms. They are the bulk material's, and lack a thin layer's confinement, though a monolayer's are those of the lone sheet. A crystal's have r²SCAN's shift from spin–orbit coupling, which nothing else has, and a glass's lie in the tails of its bands. Against 10 measured activation energies of H₂'s reaction with dangling bonds and of the H's loss, with zero-point terms, HSE06 was 0.35 eV off on average (16% of their size). That missed our marks, but beat predicting no change between like cases. The others' mean misses were: HISS 0.36 eV (17%), r²SCAN 0.39 eV (18%). At the Si and Ge of a channel, its barriers counted from H₂ in the gas were on average 0.33 eV too low (21%), and its energies to free an H atom 0.48 eV too high (18%). Some of the measured barriers count from H₂ dissolved in the oxide, which could move that first error by 0.1 eV (6%) either way. Those are all in Si, SiGe, SiC or SiO₂, and no other material's, passivant's or step's energy was checked. r²SCAN's anharmonic X–H stretches were on average 2.6% from 12 measured ones, some of them on free surfaces. That failed our check, as it did no better between like cases than predicting no change. Against 10 measured levels of dangling bonds at Si and SiC under SiO₂, HSE06 was 0.58 eV off on average (28% of the gap). That failed our check, as it did no better between like cases than predicting no change. On Si its +1/0 levels were on average 0.31 eV too low (28%), and its 0/−1 levels 0.13 eV too high (12%). On SiC those of a C adatom over a second-layer C, which may not be the measured centre, were 2.01 eV too high (62%). On the hollow site, which was tried afterwards, its +1/0 level was 0.43 eV too low (13%), and its 0/−1 level 0.92 eV too high (28%). Against 46 measured levels of main-group defects in bulk crystals, placed in the middle of such stacks' channels, HSE06 gave a value for 43, and was 0.13 eV off on average (7% of the gap). That missed our marks, but beat predicting no change between like cases. Against 24 measured levels of transition metals placed likewise, HSE06 was 0.18 eV off on average (13% of the gap). That passed our check. Against 9 measured levels in insulators, which are less surely assigned, HSE06 gave a value for 7, and was 0.54 eV off on average (8% of the insulator's calculated gap), mostly too low. That missed our marks, but beat predicting no change between like cases. Against 36 measured valence offsets at insulators, HSE06 was 0.73 eV off on average (36% of their size), mostly too low. That missed our marks, but beat predicting no change between like cases. HSE06's isotropic hyperfine couplings were a median of 22% from 9 measured ones. That missed our marks, but beat predicting no change between like cases. For Al₂O₃ on GaN(0001), the HSE06 barrier for holes from GaN into amorphous Al₂O₃, at its (0001) face, is 0.65 eV (60%) under the median of 5 laboratories' measurements, which span 1.4 eV. For Al₂O₃ on GaN(0001), the HSE06 barrier for holes from GaN into amorphous Al₂O₃, at its (000-1) face, is 0.56 eV (28%) under one laboratory's measurement. For Al₂O₃ on GaN(0001), the HSE06 barrier for electrons from GaN into amorphous Al₂O₃, at its (0001) face, is 0.40 eV (18%) under one laboratory's measurement. On Al₂O₃ on GaN(0001): The disorder of so small a cell leaves a built-in field of about 0.9 V/nm in the film, in HSE06, which shifts its levels with depth. The Al₂O₃ has partly ordered, following the crystal, with its O in five planes, so it is no true glass, though its band edges are taken as the glass's."}, {"for": ["25%: a vacancy of O, with Al₀.₂₅Ga₀.₇₅N"], "about": "Plane-wave PAW DFT, with waves that fade out about a cutoff of 510 eV and end at 561, the one k-point (¼, ¼, ¼) and 0.01 eV of Gaussian smearing. The meta-GGA r²SCAN and the screened hybrid HSE06 each relaxed all the atoms, at a fixed lattice. The learned potential PET-MAD proposed the forms. Each defect is in its lowest held charge, and a group such as OH is whole unless a note says otherwise. A layer's band edges are calculated apart, in the same functional on a k-mesh, and lined up by the potential at its inner atoms. They are the bulk material's, and lack a thin layer's confinement, though a monolayer's are those of the lone sheet. A crystal's have r²SCAN's shift from spin–orbit coupling, which nothing else has, and a glass's lie in the tails of its bands. Against 10 measured activation energies of H₂'s reaction with dangling bonds and of the H's loss, with zero-point terms, HSE06 was 0.35 eV off on average (16% of their size). That missed our marks, but beat predicting no change between like cases. The others' mean misses were: HISS 0.36 eV (17%), r²SCAN 0.39 eV (18%). At the Si and Ge of a channel, its barriers counted from H₂ in the gas were on average 0.33 eV too low (21%), and its energies to free an H atom 0.48 eV too high (18%). Some of the measured barriers count from H₂ dissolved in the oxide, which could move that first error by 0.1 eV (6%) either way. Those are all in Si, SiGe, SiC or SiO₂, and no other material's, passivant's or step's energy was checked. r²SCAN's anharmonic X–H stretches were on average 2.6% from 12 measured ones, some of them on free surfaces. That failed our check, as it did no better between like cases than predicting no change. Against 10 measured levels of dangling bonds at Si and SiC under SiO₂, HSE06 was 0.58 eV off on average (28% of the gap). That failed our check, as it did no better between like cases than predicting no change. On Si its +1/0 levels were on average 0.31 eV too low (28%), and its 0/−1 levels 0.13 eV too high (12%). On SiC those of a C adatom over a second-layer C, which may not be the measured centre, were 2.01 eV too high (62%). On the hollow site, which was tried afterwards, its +1/0 level was 0.43 eV too low (13%), and its 0/−1 level 0.92 eV too high (28%). Against 46 measured levels of main-group defects in bulk crystals, placed in the middle of such stacks' channels, HSE06 gave a value for 43, and was 0.13 eV off on average (7% of the gap). That missed our marks, but beat predicting no change between like cases. Against 24 measured levels of transition metals placed likewise, HSE06 was 0.18 eV off on average (13% of the gap). That passed our check. Against 9 measured levels in insulators, which are less surely assigned, HSE06 gave a value for 7, and was 0.54 eV off on average (8% of the insulator's calculated gap), mostly too low. That missed our marks, but beat predicting no change between like cases. Against 36 measured valence offsets at insulators, HSE06 was 0.73 eV off on average (36% of their size), mostly too low. That missed our marks, but beat predicting no change between like cases. HSE06's isotropic hyperfine couplings were a median of 22% from 9 measured ones. That missed our marks, but beat predicting no change between like cases. For Al₂O₃ on Al₀.₂₅Ga₀.₇₅N(0001), the HSE06 barrier for holes from Al₀.₂₅Ga₀.₇₅N into amorphous Al₂O₃, at its (0001) face, is 0.77 eV (77%) under the median of 2 laboratories' measurements. For Al₂O₃ on Al₀.₂₅Ga₀.₇₅N(0001), the HSE06 barrier for electrons from Al₀.₂₅Ga₀.₇₅N into amorphous Al₂O₃, at its (0001) face, is 0.64 eV (30%) under one laboratory's measurement. On Al₂O₃ on Al₀.₂₅Ga₀.₇₅N(0001): The disorder of so small a cell leaves a built-in field of about 0.6 V/nm in the film, in HSE06, which shifts its levels with depth. The Al₂O₃ has partly ordered, following the crystal, with its O in five planes, so it is no true glass, though its band edges are taken as the glass's."}], "members": [{"member": "0%: a vacancy of O, with GaN", "note": "In HSE06 these two charges are never the lowest together. In HSE06's charge +3 the passivant has left the vacancy's neighbours, and bonds only to O250. The vacancy has itself moved or spread, so that charge's energies and levels include a rearrangement. In HSE06's charge +2 the passivant has left the vacancy's neighbours, and bonds only to O216. That charge's energies and levels are those of the open vacancy with the passivant beside it. In HSE06's charge +1 the passivant has left the vacancy's neighbours, and bonds only to N11. The stack's own N11 lies within 1.2 Å of the vacant site, so that charge's energies and levels aren't those of an open vacancy. In HSE06's charge 0 the passivant has left the vacancy's neighbours, and bonds only to N11. The stack's own N11 lies within 1.2 Å of the vacant site, so that charge's energies and levels aren't those of an open vacancy. This site's other passivants may count from the higher form, so their energies needn't compare with these. Bare: In HSE06's charge +2 the form given has rebonded, so that the defect left the site at which it was made, or spread into the glass. A level to a charge that stayed includes that rearrangement, which needn't be undone when the carrier returns. Bare: In HSE06's charge 0, −1 and −2 a neighbouring N has moved into the vacant site and left its own, which makes another defect. So a level between such a charge and another joins two different defects. With the passivant: In HSE06's charge +3 the form given has rebonded, so that the defect left the site at which it was made, or spread into the glass. A level to a charge that stayed includes that rearrangement, which needn't be undone when the carrier returns. With the passivant: In HSE06 these atoms have left their sites in the clean stack, by up to 2.8 Å: in charge +2, Al236; in charge +1 and 0, N11; in charge −1, H286. The energies and levels of such a charge include that rearrangement. With the passivant: In charge +2 the atoms ended in different forms in HSE06 and r²SCAN, so part of their difference is one of structure.", "r²SCAN": 3.0}, {"member": "25%: a vacancy of O, with Al₀.₂₅Ga₀.₇₅N", "note": "In HSE06 these two charges are never the lowest together. In HSE06's charge +3 the passivant has left the vacancy's neighbours, and bonds only to O237. That charge's energies and levels are those of the open vacancy with the passivant beside it. In HSE06's charge +2 the passivant has left the vacancy's neighbours, and bonds only to O237. That charge's energies and levels are those of the open vacancy with the passivant beside it. In HSE06's charge +1 the passivant has left the vacancy's neighbours, and bonds only to N11. The stack's own N11 lies within 1.2 Å of the vacant site, so that charge's energies and levels aren't those of an open vacancy. In HSE06's charge 0 the passivant has left the vacancy's neighbours, and bonds only to N11. The stack's own N11 lies within 1.2 Å of the vacant site, so that charge's energies and levels aren't those of an open vacancy. Bare: In r²SCAN charge +2 lies 3.82 eV lower, by its relaxation alone, once the defect has moved to a site nearby, which isn't counted here. Bare: In HSE06's charge +1, 0, −1 and −2 a neighbouring N has moved into the vacant site and left its own, which makes another defect. So a level between such a charge and another joins two different defects. With the passivant: In r²SCAN charge +3 lies 2.99 eV lower, by its relaxation alone, once the defect has moved to a site nearby, which isn't counted here. With the passivant: In HSE06 these atoms have left their sites in the clean stack, by up to 2.8 Å: in charge +1 and 0, N11; in charge −1, H286. The energies and levels of such a charge include that rearrangement."}]}, {"quantity": "the level +1/−1 with the passivant, in eV over the valence edge of the material that each member names", "methods_and_checks": [{"for": ["0%: a vacancy of O, with GaN"], "about": "Plane-wave PAW DFT, with waves that fade out about a cutoff of 510 eV and end at 561, the one k-point (¼, ¼, ¼) and 0.01 eV of Gaussian smearing. The meta-GGA r²SCAN and the screened hybrid HSE06 each relaxed all the atoms, at a fixed lattice. The learned potential PET-MAD proposed the forms. Each defect is in its lowest held charge, and a group such as OH is whole unless a note says otherwise. A layer's band edges are calculated apart, in the same functional on a k-mesh, and lined up by the potential at its inner atoms. They are the bulk material's, and lack a thin layer's confinement, though a monolayer's are those of the lone sheet. A crystal's have r²SCAN's shift from spin–orbit coupling, which nothing else has, and a glass's lie in the tails of its bands. Against 10 measured activation energies of H₂'s reaction with dangling bonds and of the H's loss, with zero-point terms, HSE06 was 0.35 eV off on average (16% of their size). That missed our marks, but beat predicting no change between like cases. The others' mean misses were: HISS 0.36 eV (17%), r²SCAN 0.39 eV (18%). At the Si and Ge of a channel, its barriers counted from H₂ in the gas were on average 0.33 eV too low (21%), and its energies to free an H atom 0.48 eV too high (18%). Some of the measured barriers count from H₂ dissolved in the oxide, which could move that first error by 0.1 eV (6%) either way. Those are all in Si, SiGe, SiC or SiO₂, and no other material's, passivant's or step's energy was checked. r²SCAN's anharmonic X–H stretches were on average 2.6% from 12 measured ones, some of them on free surfaces. That failed our check, as it did no better between like cases than predicting no change. Against 10 measured levels of dangling bonds at Si and SiC under SiO₂, HSE06 was 0.58 eV off on average (28% of the gap). That failed our check, as it did no better between like cases than predicting no change. On Si its +1/0 levels were on average 0.31 eV too low (28%), and its 0/−1 levels 0.13 eV too high (12%). On SiC those of a C adatom over a second-layer C, which may not be the measured centre, were 2.01 eV too high (62%). On the hollow site, which was tried afterwards, its +1/0 level was 0.43 eV too low (13%), and its 0/−1 level 0.92 eV too high (28%). Against 46 measured levels of main-group defects in bulk crystals, placed in the middle of such stacks' channels, HSE06 gave a value for 43, and was 0.13 eV off on average (7% of the gap). That missed our marks, but beat predicting no change between like cases. Against 24 measured levels of transition metals placed likewise, HSE06 was 0.18 eV off on average (13% of the gap). That passed our check. Against 9 measured levels in insulators, which are less surely assigned, HSE06 gave a value for 7, and was 0.54 eV off on average (8% of the insulator's calculated gap), mostly too low. That missed our marks, but beat predicting no change between like cases. Against 36 measured valence offsets at insulators, HSE06 was 0.73 eV off on average (36% of their size), mostly too low. That missed our marks, but beat predicting no change between like cases. HSE06's isotropic hyperfine couplings were a median of 22% from 9 measured ones. That missed our marks, but beat predicting no change between like cases. For Al₂O₃ on GaN(0001), the HSE06 barrier for holes from GaN into amorphous Al₂O₃, at its (0001) face, is 0.65 eV (60%) under the median of 5 laboratories' measurements, which span 1.4 eV. For Al₂O₃ on GaN(0001), the HSE06 barrier for holes from GaN into amorphous Al₂O₃, at its (000-1) face, is 0.56 eV (28%) under one laboratory's measurement. For Al₂O₃ on GaN(0001), the HSE06 barrier for electrons from GaN into amorphous Al₂O₃, at its (0001) face, is 0.40 eV (18%) under one laboratory's measurement. On Al₂O₃ on GaN(0001): The disorder of so small a cell leaves a built-in field of about 0.9 V/nm in the film, in HSE06, which shifts its levels with depth. The Al₂O₃ has partly ordered, following the crystal, with its O in five planes, so it is no true glass, though its band edges are taken as the glass's."}, {"for": ["25%: a vacancy of O, with Al₀.₂₅Ga₀.₇₅N"], "about": "Plane-wave PAW DFT, with waves that fade out about a cutoff of 510 eV and end at 561, the one k-point (¼, ¼, ¼) and 0.01 eV of Gaussian smearing. The meta-GGA r²SCAN and the screened hybrid HSE06 each relaxed all the atoms, at a fixed lattice. The learned potential PET-MAD proposed the forms. Each defect is in its lowest held charge, and a group such as OH is whole unless a note says otherwise. A layer's band edges are calculated apart, in the same functional on a k-mesh, and lined up by the potential at its inner atoms. They are the bulk material's, and lack a thin layer's confinement, though a monolayer's are those of the lone sheet. A crystal's have r²SCAN's shift from spin–orbit coupling, which nothing else has, and a glass's lie in the tails of its bands. Against 10 measured activation energies of H₂'s reaction with dangling bonds and of the H's loss, with zero-point terms, HSE06 was 0.35 eV off on average (16% of their size). That missed our marks, but beat predicting no change between like cases. The others' mean misses were: HISS 0.36 eV (17%), r²SCAN 0.39 eV (18%). At the Si and Ge of a channel, its barriers counted from H₂ in the gas were on average 0.33 eV too low (21%), and its energies to free an H atom 0.48 eV too high (18%). Some of the measured barriers count from H₂ dissolved in the oxide, which could move that first error by 0.1 eV (6%) either way. Those are all in Si, SiGe, SiC or SiO₂, and no other material's, passivant's or step's energy was checked. r²SCAN's anharmonic X–H stretches were on average 2.6% from 12 measured ones, some of them on free surfaces. That failed our check, as it did no better between like cases than predicting no change. Against 10 measured levels of dangling bonds at Si and SiC under SiO₂, HSE06 was 0.58 eV off on average (28% of the gap). That failed our check, as it did no better between like cases than predicting no change. On Si its +1/0 levels were on average 0.31 eV too low (28%), and its 0/−1 levels 0.13 eV too high (12%). On SiC those of a C adatom over a second-layer C, which may not be the measured centre, were 2.01 eV too high (62%). On the hollow site, which was tried afterwards, its +1/0 level was 0.43 eV too low (13%), and its 0/−1 level 0.92 eV too high (28%). Against 46 measured levels of main-group defects in bulk crystals, placed in the middle of such stacks' channels, HSE06 gave a value for 43, and was 0.13 eV off on average (7% of the gap). That missed our marks, but beat predicting no change between like cases. Against 24 measured levels of transition metals placed likewise, HSE06 was 0.18 eV off on average (13% of the gap). That passed our check. Against 9 measured levels in insulators, which are less surely assigned, HSE06 gave a value for 7, and was 0.54 eV off on average (8% of the insulator's calculated gap), mostly too low. That missed our marks, but beat predicting no change between like cases. Against 36 measured valence offsets at insulators, HSE06 was 0.73 eV off on average (36% of their size), mostly too low. That missed our marks, but beat predicting no change between like cases. HSE06's isotropic hyperfine couplings were a median of 22% from 9 measured ones. That missed our marks, but beat predicting no change between like cases. For Al₂O₃ on Al₀.₂₅Ga₀.₇₅N(0001), the HSE06 barrier for holes from Al₀.₂₅Ga₀.₇₅N into amorphous Al₂O₃, at its (0001) face, is 0.77 eV (77%) under the median of 2 laboratories' measurements. For Al₂O₃ on Al₀.₂₅Ga₀.₇₅N(0001), the HSE06 barrier for electrons from Al₀.₂₅Ga₀.₇₅N into amorphous Al₂O₃, at its (0001) face, is 0.64 eV (30%) under one laboratory's measurement. On Al₂O₃ on Al₀.₂₅Ga₀.₇₅N(0001): The disorder of so small a cell leaves a built-in field of about 0.6 V/nm in the film, in HSE06, which shifts its levels with depth. The Al₂O₃ has partly ordered, following the crystal, with its O in five planes, so it is no true glass, though its band edges are taken as the glass's."}], "members": [{"member": "0%: a vacancy of O, with GaN", "note": "In HSE06's charge +3 the passivant has left the vacancy's neighbours, and bonds only to O250. The vacancy has itself moved or spread, so that charge's energies and levels include a rearrangement. In HSE06's charge +2 the passivant has left the vacancy's neighbours, and bonds only to O216. That charge's energies and levels are those of the open vacancy with the passivant beside it. In HSE06's charge +1 the passivant has left the vacancy's neighbours, and bonds only to N11. The stack's own N11 lies within 1.2 Å of the vacant site, so that charge's energies and levels aren't those of an open vacancy. In HSE06's charge 0 the passivant has left the vacancy's neighbours, and bonds only to N11. The stack's own N11 lies within 1.2 Å of the vacant site, so that charge's energies and levels aren't those of an open vacancy. This site's other passivants may count from the higher form, so their energies needn't compare with these. Bare: In HSE06's charge +2 the form given has rebonded, so that the defect left the site at which it was made, or spread into the glass. A level to a charge that stayed includes that rearrangement, which needn't be undone when the carrier returns. Bare: In HSE06's charge 0, −1 and −2 a neighbouring N has moved into the vacant site and left its own, which makes another defect. So a level between such a charge and another joins two different defects. With the passivant: In HSE06's charge +3 the form given has rebonded, so that the defect left the site at which it was made, or spread into the glass. A level to a charge that stayed includes that rearrangement, which needn't be undone when the carrier returns. With the passivant: In HSE06 these atoms have left their sites in the clean stack, by up to 2.8 Å: in charge +2, Al236; in charge +1 and 0, N11; in charge −1, H286. The energies and levels of such a charge include that rearrangement. With the passivant: In charge +2 the atoms ended in different forms in HSE06 and r²SCAN, so part of their difference is one of structure."}, {"member": "25%: a vacancy of O, with Al₀.₂₅Ga₀.₇₅N", "note": "In HSE06's charge +3 the passivant has left the vacancy's neighbours, and bonds only to O237. That charge's energies and levels are those of the open vacancy with the passivant beside it. In HSE06's charge +2 the passivant has left the vacancy's neighbours, and bonds only to O237. That charge's energies and levels are those of the open vacancy with the passivant beside it. In HSE06's charge +1 the passivant has left the vacancy's neighbours, and bonds only to N11. The stack's own N11 lies within 1.2 Å of the vacant site, so that charge's energies and levels aren't those of an open vacancy. In HSE06's charge 0 the passivant has left the vacancy's neighbours, and bonds only to N11. The stack's own N11 lies within 1.2 Å of the vacant site, so that charge's energies and levels aren't those of an open vacancy. Bare: In r²SCAN charge +2 lies 3.82 eV lower, by its relaxation alone, once the defect has moved to a site nearby, which isn't counted here. Bare: In HSE06's charge +1, 0, −1 and −2 a neighbouring N has moved into the vacant site and left its own, which makes another defect. So a level between such a charge and another joins two different defects. With the passivant: In r²SCAN charge +3 lies 2.99 eV lower, by its relaxation alone, once the defect has moved to a site nearby, which isn't counted here. With the passivant: In HSE06 these atoms have left their sites in the clean stack, by up to 2.8 Å: in charge +1 and 0, N11; in charge −1, H286. The energies and levels of such a charge include that rearrangement."}]}, {"quantity": "the level 0/−1 with the passivant, in eV over the valence edge of the material that each member names", "methods_and_checks": [{"for": ["0%: a vacancy of O, with GaN"], "about": "Plane-wave PAW DFT, with waves that fade out about a cutoff of 510 eV and end at 561, the one k-point (¼, ¼, ¼) and 0.01 eV of Gaussian smearing. The meta-GGA r²SCAN and the screened hybrid HSE06 each relaxed all the atoms, at a fixed lattice. The learned potential PET-MAD proposed the forms. Each defect is in its lowest held charge, and a group such as OH is whole unless a note says otherwise. A layer's band edges are calculated apart, in the same functional on a k-mesh, and lined up by the potential at its inner atoms. They are the bulk material's, and lack a thin layer's confinement, though a monolayer's are those of the lone sheet. A crystal's have r²SCAN's shift from spin–orbit coupling, which nothing else has, and a glass's lie in the tails of its bands. Against 10 measured activation energies of H₂'s reaction with dangling bonds and of the H's loss, with zero-point terms, HSE06 was 0.35 eV off on average (16% of their size). That missed our marks, but beat predicting no change between like cases. The others' mean misses were: HISS 0.36 eV (17%), r²SCAN 0.39 eV (18%). At the Si and Ge of a channel, its barriers counted from H₂ in the gas were on average 0.33 eV too low (21%), and its energies to free an H atom 0.48 eV too high (18%). Some of the measured barriers count from H₂ dissolved in the oxide, which could move that first error by 0.1 eV (6%) either way. Those are all in Si, SiGe, SiC or SiO₂, and no other material's, passivant's or step's energy was checked. r²SCAN's anharmonic X–H stretches were on average 2.6% from 12 measured ones, some of them on free surfaces. That failed our check, as it did no better between like cases than predicting no change. Against 10 measured levels of dangling bonds at Si and SiC under SiO₂, HSE06 was 0.58 eV off on average (28% of the gap). That failed our check, as it did no better between like cases than predicting no change. On Si its +1/0 levels were on average 0.31 eV too low (28%), and its 0/−1 levels 0.13 eV too high (12%). On SiC those of a C adatom over a second-layer C, which may not be the measured centre, were 2.01 eV too high (62%). On the hollow site, which was tried afterwards, its +1/0 level was 0.43 eV too low (13%), and its 0/−1 level 0.92 eV too high (28%). Against 46 measured levels of main-group defects in bulk crystals, placed in the middle of such stacks' channels, HSE06 gave a value for 43, and was 0.13 eV off on average (7% of the gap). That missed our marks, but beat predicting no change between like cases. Against 24 measured levels of transition metals placed likewise, HSE06 was 0.18 eV off on average (13% of the gap). That passed our check. Against 9 measured levels in insulators, which are less surely assigned, HSE06 gave a value for 7, and was 0.54 eV off on average (8% of the insulator's calculated gap), mostly too low. That missed our marks, but beat predicting no change between like cases. Against 36 measured valence offsets at insulators, HSE06 was 0.73 eV off on average (36% of their size), mostly too low. That missed our marks, but beat predicting no change between like cases. HSE06's isotropic hyperfine couplings were a median of 22% from 9 measured ones. That missed our marks, but beat predicting no change between like cases. For Al₂O₃ on GaN(0001), the HSE06 barrier for holes from GaN into amorphous Al₂O₃, at its (0001) face, is 0.65 eV (60%) under the median of 5 laboratories' measurements, which span 1.4 eV. For Al₂O₃ on GaN(0001), the HSE06 barrier for holes from GaN into amorphous Al₂O₃, at its (000-1) face, is 0.56 eV (28%) under one laboratory's measurement. For Al₂O₃ on GaN(0001), the HSE06 barrier for electrons from GaN into amorphous Al₂O₃, at its (0001) face, is 0.40 eV (18%) under one laboratory's measurement. On Al₂O₃ on GaN(0001): The disorder of so small a cell leaves a built-in field of about 0.9 V/nm in the film, in HSE06, which shifts its levels with depth. The Al₂O₃ has partly ordered, following the crystal, with its O in five planes, so it is no true glass, though its band edges are taken as the glass's."}, {"for": ["25%: a vacancy of O, with Al₀.₂₅Ga₀.₇₅N"], "about": "Plane-wave PAW DFT, with waves that fade out about a cutoff of 510 eV and end at 561, the one k-point (¼, ¼, ¼) and 0.01 eV of Gaussian smearing. The meta-GGA r²SCAN and the screened hybrid HSE06 each relaxed all the atoms, at a fixed lattice. The learned potential PET-MAD proposed the forms. Each defect is in its lowest held charge, and a group such as OH is whole unless a note says otherwise. A layer's band edges are calculated apart, in the same functional on a k-mesh, and lined up by the potential at its inner atoms. They are the bulk material's, and lack a thin layer's confinement, though a monolayer's are those of the lone sheet. A crystal's have r²SCAN's shift from spin–orbit coupling, which nothing else has, and a glass's lie in the tails of its bands. Against 10 measured activation energies of H₂'s reaction with dangling bonds and of the H's loss, with zero-point terms, HSE06 was 0.35 eV off on average (16% of their size). That missed our marks, but beat predicting no change between like cases. The others' mean misses were: HISS 0.36 eV (17%), r²SCAN 0.39 eV (18%). At the Si and Ge of a channel, its barriers counted from H₂ in the gas were on average 0.33 eV too low (21%), and its energies to free an H atom 0.48 eV too high (18%). Some of the measured barriers count from H₂ dissolved in the oxide, which could move that first error by 0.1 eV (6%) either way. Those are all in Si, SiGe, SiC or SiO₂, and no other material's, passivant's or step's energy was checked. r²SCAN's anharmonic X–H stretches were on average 2.6% from 12 measured ones, some of them on free surfaces. That failed our check, as it did no better between like cases than predicting no change. Against 10 measured levels of dangling bonds at Si and SiC under SiO₂, HSE06 was 0.58 eV off on average (28% of the gap). That failed our check, as it did no better between like cases than predicting no change. On Si its +1/0 levels were on average 0.31 eV too low (28%), and its 0/−1 levels 0.13 eV too high (12%). On SiC those of a C adatom over a second-layer C, which may not be the measured centre, were 2.01 eV too high (62%). On the hollow site, which was tried afterwards, its +1/0 level was 0.43 eV too low (13%), and its 0/−1 level 0.92 eV too high (28%). Against 46 measured levels of main-group defects in bulk crystals, placed in the middle of such stacks' channels, HSE06 gave a value for 43, and was 0.13 eV off on average (7% of the gap). That missed our marks, but beat predicting no change between like cases. Against 24 measured levels of transition metals placed likewise, HSE06 was 0.18 eV off on average (13% of the gap). That passed our check. Against 9 measured levels in insulators, which are less surely assigned, HSE06 gave a value for 7, and was 0.54 eV off on average (8% of the insulator's calculated gap), mostly too low. That missed our marks, but beat predicting no change between like cases. Against 36 measured valence offsets at insulators, HSE06 was 0.73 eV off on average (36% of their size), mostly too low. That missed our marks, but beat predicting no change between like cases. HSE06's isotropic hyperfine couplings were a median of 22% from 9 measured ones. That missed our marks, but beat predicting no change between like cases. For Al₂O₃ on Al₀.₂₅Ga₀.₇₅N(0001), the HSE06 barrier for holes from Al₀.₂₅Ga₀.₇₅N into amorphous Al₂O₃, at its (0001) face, is 0.77 eV (77%) under the median of 2 laboratories' measurements. For Al₂O₃ on Al₀.₂₅Ga₀.₇₅N(0001), the HSE06 barrier for electrons from Al₀.₂₅Ga₀.₇₅N into amorphous Al₂O₃, at its (0001) face, is 0.64 eV (30%) under one laboratory's measurement. On Al₂O₃ on Al₀.₂₅Ga₀.₇₅N(0001): The disorder of so small a cell leaves a built-in field of about 0.6 V/nm in the film, in HSE06, which shifts its levels with depth. The Al₂O₃ has partly ordered, following the crystal, with its O in five planes, so it is no true glass, though its band edges are taken as the glass's."}], "members": [{"member": "0%: a vacancy of O, with GaN", "note": "In HSE06 these two charges are never the lowest together. In HSE06's charge +3 the passivant has left the vacancy's neighbours, and bonds only to O250. The vacancy has itself moved or spread, so that charge's energies and levels include a rearrangement. In HSE06's charge +2 the passivant has left the vacancy's neighbours, and bonds only to O216. That charge's energies and levels are those of the open vacancy with the passivant beside it. In HSE06's charge +1 the passivant has left the vacancy's neighbours, and bonds only to N11. The stack's own N11 lies within 1.2 Å of the vacant site, so that charge's energies and levels aren't those of an open vacancy. In HSE06's charge 0 the passivant has left the vacancy's neighbours, and bonds only to N11. The stack's own N11 lies within 1.2 Å of the vacant site, so that charge's energies and levels aren't those of an open vacancy. This site's other passivants may count from the higher form, so their energies needn't compare with these. Bare: In HSE06's charge +2 the form given has rebonded, so that the defect left the site at which it was made, or spread into the glass. A level to a charge that stayed includes that rearrangement, which needn't be undone when the carrier returns. Bare: In HSE06's charge 0, −1 and −2 a neighbouring N has moved into the vacant site and left its own, which makes another defect. So a level between such a charge and another joins two different defects. With the passivant: In HSE06's charge +3 the form given has rebonded, so that the defect left the site at which it was made, or spread into the glass. A level to a charge that stayed includes that rearrangement, which needn't be undone when the carrier returns. With the passivant: In HSE06 these atoms have left their sites in the clean stack, by up to 2.8 Å: in charge +2, Al236; in charge +1 and 0, N11; in charge −1, H286. The energies and levels of such a charge include that rearrangement. With the passivant: In charge +2 the atoms ended in different forms in HSE06 and r²SCAN, so part of their difference is one of structure."}, {"member": "25%: a vacancy of O, with Al₀.₂₅Ga₀.₇₅N", "note": "In HSE06 these two charges are never the lowest together. In HSE06's charge +3 the passivant has left the vacancy's neighbours, and bonds only to O237. That charge's energies and levels are those of the open vacancy with the passivant beside it. In HSE06's charge +2 the passivant has left the vacancy's neighbours, and bonds only to O237. That charge's energies and levels are those of the open vacancy with the passivant beside it. In HSE06's charge +1 the passivant has left the vacancy's neighbours, and bonds only to N11. The stack's own N11 lies within 1.2 Å of the vacant site, so that charge's energies and levels aren't those of an open vacancy. In HSE06's charge 0 the passivant has left the vacancy's neighbours, and bonds only to N11. The stack's own N11 lies within 1.2 Å of the vacant site, so that charge's energies and levels aren't those of an open vacancy. Bare: In r²SCAN charge +2 lies 3.82 eV lower, by its relaxation alone, once the defect has moved to a site nearby, which isn't counted here. Bare: In HSE06's charge +1, 0, −1 and −2 a neighbouring N has moved into the vacant site and left its own, which makes another defect. So a level between such a charge and another joins two different defects. With the passivant: In r²SCAN charge +3 lies 2.99 eV lower, by its relaxation alone, once the defect has moved to a site nearby, which isn't counted here. With the passivant: In HSE06 these atoms have left their sites in the clean stack, by up to 2.8 Å: in charge +1 and 0, N11; in charge −1, H286. The energies and levels of such a charge include that rearrangement."}]}]}